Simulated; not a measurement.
{"material": "amorphous SiO₂/largely crystalline HfO₂ with an oxide layer of 50% Yb and 50% Zr, at 3.6×10¹⁴ cations/cm²", "family": "thinner and thicker dipole layers between amorphous silica and largely crystalline hafnia", "design": {"dopant": "Zr", "codopant": "Yb", "share": 50, "cations": 4}, "added_cations_1e14_per_cm2": {"Yb": 1.81, "Zr": 1.81}, "method": "Learned potentials made this structure. NEP89 quenched the two films, and PET-MAD relaxed them, and then, with every mass set to 25 u, melted the middle of the stack at 5000 K, held it at 3200 K for 4.5 ps, cooled it to 1400 K in 9 ps and then to 100 K, and relaxed it. r²SCAN in VASP at 420 eV (PAW, Γ point, dipole correction) then relaxed it for up to 12 steps, towards 0.12 eV/Å. Atoms tagged 0 stayed where the potentials put them, and those tagged 2 moved as one body. A threshold shift is the vacuum step of a blank, which is the same stack with a layer of HfO₂, less this stack's. The learned potential is poor for open 4f shells, so it melted Lu in place of Yb, and only the DFT relaxation tells the two apart. There Yb is trivalent, with its 4f electrons held in the core, so their levels are left out of the gap. Our DFT code has no PAW file of Eu, Gd or Yb with 4f in the core, so VASP calculated these cells. The undoped ones are our DFT code's. The blank's layer has as many cations as this one. What HSE06 adds to the blank is taken from a blank with eight. No cell was tested for whether bonds still join the silica to the hafnia.", "check_against_measurements": "At this dose the method failed its check. With La, Al and Y, mean shifts from the blank were 0.165 V off, where predicting no shift gives 0.166, though the three came out in the measured order. From the stack with no layer, which wasn't the check's zero, they were 0.05 V off. The measured values were interpolated or scaled from other doses, and the other elements and quantities are unchecked at this one. No measured shift was compared for Yb. No measured shift was compared for Zr.", "limits": "There is no silicon channel, gate metal or fixed charge, and the layer was put at the interface by hand. The potentials have no explicit long-range electrostatics. PET-MAD's energies favour large dipoles more than r²SCAN's do, so it probably exaggerates differences between layers. The slab's free faces can set its gap. The melt's height is fixed by an assumed volume for each oxide, which the added thickness mostly repeats.", "note": "This is one small glass. Its step scatters from glass to glass by 0.6 to 1.2 V, depending on the layer, so only the mean of many is a prediction. A state's shares are of its weight inside VASP's PAW spheres, and another division would give other shares.", "zero_of_the_shifts": "The blank only adds HfO₂ to HfO₂, which should shift nothing, yet its vacuum step lies 0.21 ± 0.05 V from that of the stack with no layer, for an unknown cause. So the zero of these shifts is unsure by about that much, and those from the blank were mostly more negative than the measured ones. This layer's mean shift is negative from the blank and positive from the stack with no layer, so the calculation doesn't show which way it moves a threshold.", "threshold_shift_of_all_cells_V": {"mean": -0.121, "standard_error": 0.069, "cells": 128, "mean_from_the_stack_with_no_layer": 0.092}, "r2SCAN": {"vacuum_step_hafnia_less_silica_eV": -1.381, "slab_gap_eV": 4.483, "highest_filled_state_shares": {"O": 0.94, "Si": 0.0, "Hf": 0.06, "Zr": 0.0, "Yb": 0.0}, "lowest_empty_state_shares": {"O": 0.13, "Si": 0.0, "Hf": 0.87, "Zr": 0.0, "Yb": 0.0}, "threshold_shift_V": -0.19, "largest_force_left_eV_per_angstrom": 0.216, "dopants": {"Yb": {"effective_coordination_number": 5.93, "oxygen_bond_angstrom": 2.236, "share_of_its_oxygens_on_Si": 0.27, "share_of_its_oxygens_on_Hf": 0.82}, "Zr": {"effective_coordination_number": 4.51, "oxygen_bond_angstrom": 2.043, "share_of_its_oxygens_on_Si": 0.5, "share_of_its_oxygens_on_Hf": 0.38}}, "Si_O_Si_bridges": 42, "oxygens_on_one_Si": 12, "O_O_bonds": 0}, "structure_from_the_learned_potentials": {"cell_angstrom": [10.5, 10.5, 28.0], "elements": "O O O O O Si Si O O O O O O O Si O O Si O O O Si Si Si Si O O Si O O O Si O Si O O O O O O O Si O O O Si O Si O O Si Si O O Si O Si O O Si Si O O O Si O Si O O Si O Si Hf Hf Hf Hf Hf O O O O Hf O O Hf O Hf Hf Hf O O O O Hf O Hf O O O O O O O O O O O O O O O Hf Hf O Hf O Hf O O O Hf O Hf O O O O Hf O Hf O Hf Hf Hf O O O O O O O O O Hf O O Zr O O Zr O O O Yb Yb", "tags": "11101111001111100001111010001011000001101101100001000001001011000110000121212121212221212211122211122221221121121221221211112211111121221221221111111111111", "positions_angstrom": [[3.788, 8.537, 13.08], [2.635, 9.069, 10.749], [2.443, 4.627, 9.983], [6.349, 4.383, 5.84], [6.876, 9.057, 9.261], [3.341, 7.887, 11.697], [2.177, 4.922, 11.545], [2.426, 6.483, 11.907], [3.03, 7.819, 6.192], [0.044, 4.913, 8.571], [0.274, 0.4, 9.833], [8.869, 4.027, 12.717], [7.466, 10.496, 11.534], [6.336, 2.901, 18.927], [1.21, 2.768, 15.732], [4.617, 9.996, 6.361], [5.6, 1.878, 5.846], [1.66, 4.864, 8.627], [2.139, 3.711, 7.595], [0.865, 7.497, 17.406], [7.2, 7.935, 11.606], [6.222, 5.379, 13.791], [2.596, 9.67, 9.207], [7.954, 4.515, 6.104], [6.184, 6.766, 11.072], [3.749, 8.804, 8.541], [10.024, 2.492, 7.526], [2.183, 3.877, 5.974], [6.336, 5.554, 12.163], [4.959, 3.397, 7.92], [0.425, 10.155, 12.414], [9.828, 3.513, 11.568], [3.728, 3.622, 5.544], [8.817, 10.15, 6.24], [9.662, 0.844, 5.509], [1.021, 2.878, 5.378], [1.15, 9.013, 8.539], [4.476, 2.376, 10.379], [6.585, 6.48, 9.508], [2.187, 6.271, 8.032], [0.622, 4.503, 11.75], [3.544, 2.262, 11.717], [5.723, 0.973, 8.319], [9.262, 8.839, 10.143], [2.198, 1.43, 11.385], [6.803, 7.678, 8.391], [1.872, 5.429, 5.565], [10.202, 9.527, 9.023], [5.679, 7.827, 7.222], [10.459, 2.384, 14.708], [5.149, 3.364, 6.292], [10.038, 2.383, 5.898], [9.385, 9.998, 7.742], [8.171, 4.303, 7.72], [5.798, 0.552, 6.737], [3.144, 0.762, 8.86], [9.48, 3.697, 8.468], [8.848, 3.365, 5.358], [10.224, 1.958, 11.981], [4.233, 8.568, 7.027], [7.722, 9.16, 10.659], [9.254, 3.344, 10.046], [7.244, 10.468, 6.357], [8.555, 5.945, 5.588], [9.135, 7.288, 6.307], [4.425, 1.573, 12.912], [4.475, 1.906, 8.829], [8.223, 7.359, 7.666], [0.26, 7.228, 6.485], [1.817, 6.752, 6.52], [8.934, 8.699, 5.506], [0.712, 0.793, 11.324], [0.916, 1.39, 22.206], [2.015, 5.824, 16.518], [3.511, 3.14, 21.121], [9.864, 8.45, 18.432], [8.759, 6.64, 21.097], [3.708, 3.136, 18.967], [2.394, 4.888, 20.825], [8.66, 8.563, 16.8], [7.639, 4.891, 20.813], [9.968, 1.216, 18.351], [4.882, 3.144, 22.594], [7.324, 10.134, 22.631], [6.176, 1.388, 22.217], [6.167, 6.835, 14.518], [3.512, 6.642, 21.118], [7.338, 3.141, 17.28], [8.757, 10.14, 21.097], [2.068, 3.137, 22.642], [9.027, 3.056, 18.936], [8.984, 4.393, 16.724], [6.12, 10.394, 18.045], [6.176, 4.89, 22.214], [10.126, 3.139, 22.573], [0.92, 4.887, 22.208], [4.091, 6.742, 18.879], [5.459, 2.331, 16.624], [0.813, 10.157, 15.166], [4.921, 1.396, 20.635], [4.921, 8.39, 20.634], [7.325, 6.64, 22.628], [2.066, 6.64, 22.634], [3.76, 10.292, 19.065], [7.64, 8.389, 20.81], [10.168, 1.393, 20.616], [9.428, 6.385, 14.943], [1.29, 5.026, 18.2], [10.169, 8.394, 20.618], [3.748, 4.999, 16.745], [8.373, 1.281, 16.991], [6.178, 8.387, 22.212], [4.782, 4.845, 18.437], [7.324, 3.141, 22.63], [0.92, 8.391, 22.205], [2.498, 7.422, 15.409], [3.509, 10.143, 21.117], [4.88, 10.143, 22.589], [2.693, 2.316, 15.311], [2.065, 10.14, 22.638], [9.429, 4.54, 14.602], [9.025, 6.593, 18.888], [4.879, 1.506, 18.552], [6.527, 5.072, 17.473], [10.127, 6.641, 22.572], [4.88, 6.641, 22.594], [8.261, 10.434, 14.421], [4.835, 8.671, 18.385], [7.374, 4.686, 14.745], [1.745, 9.059, 16.462], [0.742, 2.298, 17.21], [9.951, 4.838, 18.498], [8.757, 3.14, 21.098], [10.093, 0.52, 13.981], [2.393, 1.392, 20.823], [10.168, 4.888, 20.62], [6.561, 2.113, 14.186], [2.395, 8.393, 20.824], [4.919, 4.894, 20.635], [8.854, 10.122, 19.032], [10.124, 10.146, 22.571], [7.64, 1.389, 20.819], [6.119, 8.09, 16.909], [7.278, 9.971, 16.43], [4.663, 7.287, 10.962], [3.689, 9.2, 16.792], [6.505, 0.441, 13.313], [4.885, 4.529, 14.129], [0.677, 10.039, 17.986], [4.634, 2.717, 14.754], [5.82, 9.942, 14.924], [1.042, 4.416, 15.439], [3.097, 3.758, 12.248], [7.627, 6.549, 16.192], [4.549, 8.152, 14.978]]}, "structure_after_r2SCAN": {"cell_angstrom": [10.5, 10.5, 28.0], "elements": "O O O O O Si Si O O O O O O O Si O O Si O O O Si Si Si Si O O Si O O O Si O Si O O O O O O O Si O O O Si O Si O O Si Si O O Si O Si O O Si Si O O O Si O Si O O Si O Si Hf Hf Hf Hf Hf O O O O Hf O O Hf O Hf Hf Hf O O O O Hf O Hf O O O O O O O O O O O O O O O Hf Hf O Hf O Hf O O O Hf O Hf O O O O Hf O Hf O Hf Hf Hf O O O O O O O O O Hf O O Zr O O Zr O O O Yb Yb", "tags": "11101111001111100001111010001011000001101101100001000001001011000110000121212121212221212211122211122221221121121221221211112211111121221221221111111111111", "positions_angstrom": [[3.811, 8.639, 12.985], [2.586, 9.129, 10.729], [2.409, 4.634, 10.002], [6.349, 4.383, 5.84], [6.871, 9.074, 9.231], [3.313, 7.942, 11.647], [2.122, 4.972, 11.553], [2.415, 6.528, 11.906], [3.03, 7.819, 6.192], [0.044, 4.913, 8.571], [0.163, 0.444, 9.788], [8.711, 4.27, 12.598], [7.393, 10.548, 11.475], [6.022, 3.283, 18.651], [0.887, 3.139, 15.564], [4.617, 9.996, 6.361], [5.6, 1.878, 5.846], [1.66, 4.864, 8.627], [2.139, 3.711, 7.595], [0.553, 7.943, 17.226], [7.15, 7.977, 11.583], [5.969, 5.535, 13.797], [2.593, 9.69, 9.178], [7.954, 4.515, 6.104], [6.119, 6.824, 11.05], [3.749, 8.804, 8.541], [10.024, 2.492, 7.526], [2.183, 3.877, 5.974], [6.173, 5.648, 12.176], [4.959, 3.397, 7.92], [0.228, 10.304, 12.412], [9.726, 3.66, 11.551], [3.728, 3.622, 5.544], [8.817, 10.15, 6.24], [9.662, 0.844, 5.509], [1.021, 2.878, 5.378], [1.15, 9.013, 8.539], [4.4, 2.393, 10.341], [6.57, 6.49, 9.506], [2.187, 6.271, 8.032], [0.559, 4.586, 11.754], [3.373, 2.272, 11.604], [5.723, 0.973, 8.319], [9.248, 8.845, 10.148], [1.992, 1.567, 11.209], [6.803, 7.678, 8.391], [1.872, 5.429, 5.565], [10.202, 9.527, 9.023], [5.679, 7.827, 7.222], [10.136, 2.723, 14.563], [5.149, 3.364, 6.292], [10.038, 2.383, 5.898], [9.385, 9.998, 7.742], [8.171, 4.303, 7.72], [5.798, 0.552, 6.737], [3.129, 0.775, 8.804], [9.48, 3.697, 8.468], [8.848, 3.365, 5.358], [10.072, 2.083, 11.962], [4.233, 8.568, 7.027], [7.702, 9.193, 10.642], [9.202, 3.39, 10.031], [7.244, 10.468, 6.357], [8.555, 5.945, 5.588], [9.135, 7.288, 6.307], [4.118, 1.482, 12.809], [4.46, 1.912, 8.796], [8.223, 7.359, 7.666], [0.26, 7.228, 6.485], [1.817, 6.752, 6.52], [8.934, 8.699, 5.506], [0.534, 0.882, 11.277], [0.568, 1.836, 21.978], [1.614, 6.295, 16.274], [3.163, 3.586, 20.893], [9.56, 8.9, 18.244], [8.411, 7.086, 20.87], [3.391, 3.596, 18.725], [2.046, 5.335, 20.598], [8.373, 8.965, 16.617], [7.291, 5.337, 20.585], [9.6, 1.658, 18.156], [4.533, 3.59, 22.366], [6.976, 10.58, 22.403], [5.828, 1.835, 21.989], [5.946, 7.004, 14.496], [3.164, 7.088, 20.89], [6.99, 3.595, 16.998], [8.409, 10.586, 20.869], [1.72, 3.584, 22.414], [8.699, 3.493, 18.742], [8.683, 4.864, 16.582], [5.779, 10.816, 17.868], [5.828, 5.336, 21.986], [9.778, 3.586, 22.345], [0.572, 5.334, 21.98], [3.753, 7.191, 18.735], [5.146, 2.691, 16.362], [0.525, 10.651, 15.087], [4.573, 1.842, 20.408], [4.573, 8.836, 20.406], [6.977, 7.086, 22.401], [1.718, 7.086, 22.407], [3.428, 10.744, 18.855], [7.292, 8.836, 20.582], [9.82, 1.84, 20.388], [9.044, 6.727, 14.721], [0.975, 5.465, 17.955], [9.821, 8.84, 20.39], [3.422, 5.704, 16.534], [8.028, 1.729, 16.794], [5.829, 8.834, 21.985], [4.412, 5.322, 18.218], [6.976, 3.587, 22.403], [0.572, 8.837, 21.978], [2.099, 7.908, 15.178], [3.161, 10.589, 20.889], [4.532, 10.589, 22.361], [2.374, 2.664, 15.173], [1.717, 10.587, 22.41], [9.146, 4.88, 14.465], [8.711, 7.024, 18.654], [4.561, 1.95, 18.322], [6.181, 5.494, 17.312], [9.779, 7.087, 22.344], [4.532, 7.088, 22.366], [7.974, 10.756, 14.341], [4.539, 9.119, 18.236], [7.092, 4.753, 14.723], [1.455, 9.496, 16.318], [0.4, 2.746, 17.058], [9.651, 5.259, 18.322], [8.409, 3.587, 20.87], [9.787, 0.848, 13.834], [2.045, 1.838, 20.595], [9.82, 5.334, 20.392], [6.222, 2.328, 13.845], [2.047, 8.84, 20.597], [4.571, 5.341, 20.407], [8.503, 10.552, 18.811], [9.776, 10.592, 22.343], [7.292, 1.836, 20.592], [5.853, 8.458, 16.827], [6.984, 10.357, 16.297], [4.61, 7.363, 10.861], [3.397, 9.536, 16.647], [6.232, 0.565, 13.144], [4.581, 4.769, 14.095], [0.333, 10.477, 17.814], [4.319, 2.891, 14.489], [5.545, 10.173, 14.824], [0.73, 4.79, 15.232], [3.015, 3.756, 12.245], [7.394, 6.946, 16.148], [4.297, 8.327, 14.972]]}, "run_times": ["melt and quench of 2 cells with the learned potential PET-MAD, 64 runs (155 atoms): 2,494 to 3,785 s each on 4 vCPUs (AMD EPYC, Intel Xeon).", "r²SCAN relaxation in VASP, 128 runs (155 atoms): 905 to 5,719 s each on 16 vCPUs (AMD EPYC, Intel Xeon).", "HSE06 single point in VASP, 4 runs (155 atoms): 1,157 to 1,692 s each on 16 vCPUs (AMD EPYC, Intel Xeon)."]}